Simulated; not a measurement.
{"material": "amorphous SiO₂/largely crystalline HfO₂ with an oxide layer of 50% Sm and 50% Ti", "family": "dipole layers between amorphous silica and largely crystalline hafnia", "design": {"dopant": "Ti", "codopant": "Sm", "share": 50}, "added_cations_1e14_per_cm2": {"Sm": 3.63, "Ti": 3.63}, "method": "Learned potentials made this structure. NEP89 quenched the two films, and PET-MAD relaxed them, and then, with every mass set to 25 u, melted the middle of the stack at 5000 K, held it at 3200 K for 4.5 ps, cooled it to 1400 K in 9 ps and then to 100 K, and relaxed it. r²SCAN in our DFT code at 500 eV (PAW, Γ point, dipole correction) then relaxed it for up to 12 steps, towards 0.12 eV/Å. Atoms tagged 0 stayed where the potentials put them, and those tagged 2 moved as one body. The undoped stacks' and crystalline oxides' values were calculated beforehand in our DFT code, with the same PAW files. A threshold shift is the vacuum step of a blank, which is the same stack with a layer of HfO₂, less this stack's. The learned potential is poor for open 4f shells, so it melted Y in place of Sm, and only the DFT relaxation tells the two apart. There Sm is trivalent, with its 4f electrons held in the core, so their levels are left out of the gap.", "check_against_measurements": "This method missed its check: for six elements, differences between mean shifts were 0.32 V off, where 0.25 was allowed and predicting no change gives 0.44. That supports a large change's direction, and not its size. The other quantities are unchecked. No measured shift was compared for Sm. Measured with Ti alone, in other stacks: about +0.25 V for 1 nm of its oxide (Maeng et al., Applied Physics Letters 96, 082905, 2010).", "limits": "There is no silicon channel, gate metal or fixed charge, and the layer was put at the interface by hand. The potentials have no explicit long-range electrostatics. PET-MAD's energies favour large dipoles more than r²SCAN's do, so it probably exaggerates differences between layers. The slab's free faces can set its gap. The melt's height is fixed by an assumed volume for each oxide, which the added thickness mostly repeats.", "note": "This is one small glass. Its step scatters from glass to glass by 0.6 to 1.2 V, depending on the layer, so only the mean of many is a prediction. A state's shares are as our DFT code divides it among the atoms, and another division would give other shares.", "caution": "Some of these results are doubtful; see the notes after them.", "zero_of_the_shifts": "The blank only adds HfO₂ to HfO₂, which should shift nothing, yet its vacuum step lies 0.26 ± 0.05 V from that of the stack with no layer, for an unknown cause. So the zero of these shifts is unsure by about that much, and those from the blank were mostly more negative than the measured ones. This layer's mean shift is negative from the blank and positive from the stack with no layer, so the calculation doesn't show which way it moves a threshold.", "threshold_shift_of_all_cells_V": {"mean": -0.202, "standard_error": 0.065, "cells": 126, "mean_from_the_stack_with_no_layer": 0.062}, "r2SCAN": {"vacuum_step_hafnia_less_silica_eV": -0.952, "slab_gap_eV": 3.194, "highest_filled_state_shares": {"O": 0.94, "Si": 0.0, "Hf": 0.06, "Ti": 0.0, "Sm": 0.0}, "lowest_empty_state_shares": {"O": 0.24, "Si": 0.0, "Hf": 0.06, "Ti": 0.68, "Sm": 0.01}, "threshold_shift_V": 0.068, "largest_force_left_eV_per_angstrom": 0.104, "dopants": {"Sm": {"effective_coordination_number": 5.36, "oxygen_bond_angstrom": 2.32, "share_of_its_oxygens_on_Si": 0.2, "share_of_its_oxygens_on_Hf": 0.6}, "Ti": {"effective_coordination_number": 4.16, "oxygen_bond_angstrom": 1.857, "share_of_its_oxygens_on_Si": 0.0, "share_of_its_oxygens_on_Hf": 0.82}}, "Si_O_Si_bridges": 45, "oxygens_on_one_Si": 6, "O_O_bonds": 0}, "structure_from_the_learned_potentials": {"cell_angstrom": [10.5, 10.5, 29.0], "elements": "O Si O O O O Si O O O Si O O Si O O Si Si Si O O Si O O O Si Si O Si O O O Si O O Si Si O O Si O Si O Si O O O O Si Si O O Si O O Si O O Si O O O O O O O Si O O O Si O O O Hf O O O O O Hf O O Hf O O Hf O O O Hf O O O Hf O O O Hf O Hf O O O O O O O O O O O Hf O O Hf Hf Hf O O Hf O O Hf Hf Hf Hf Hf Hf Hf O O O Hf Hf Hf O O O O O O Hf O Ti O O O Sm Sm Ti O Ti O O O Ti O O O O O Sm O Sm O", "tags": "0100100010110011011101001011001101001001100010000001001000010111011011111122122211121122122121122121112221121222221121222221212221111111211112121111111111111111111111", "positions_angstrom": [[7.891, 5.193, 6.298], [9.303, 1.877, 10.35], [6.822, 0.282, 8.028], [1.609, 0.13, 7.978], [1.868, 1.695, 10.259], [0.536, 1.276, 5.856], [8.693, 3.921, 6.962], [8.406, 7.182, 7.999], [3.797, 9.118, 12.003], [0.491, 7.145, 7.891], [8.83, 4.83, 10.036], [7.792, 1.689, 9.839], [2.058, 3.404, 5.348], [9.74, 7.282, 8.938], [9.895, 6.07, 10.008], [6.712, 8.404, 9.82], [4.563, 2.6, 8.236], [2.618, 8.217, 11.278], [2.141, 5.259, 11.49], [7.445, 5.64, 10.379], [5.439, 8.671, 7.731], [10.188, 9.479, 11.166], [3.94, 5.146, 5.209], [1.858, 6.798, 5.618], [2.474, 5.436, 9.871], [4.308, 0.776, 5.908], [6.333, 6.873, 10.385], [1.274, 9.128, 11.374], [6.03, 9.64, 8.881], [7.02, 7.79, 5.825], [9.178, 9.804, 15.075], [3.905, 1.312, 11.886], [7.302, 1.797, 8.294], [9.758, 8.701, 9.786], [4.41, 7.724, 5.463], [0.564, 7.515, 6.295], [9.102, 8.58, 13.984], [9.622, 7.086, 5.667], [4.414, 2.258, 5.159], [3.15, 2.438, 10.97], [9.808, 0.593, 11.247], [1.221, 1.483, 8.78], [6.127, 2.892, 8.334], [3.434, 6.524, 5.945], [0.77, 5.095, 12.27], [3.928, 3.719, 7.282], [5.436, 10.142, 5.55], [4.317, 1.161, 7.499], [8.194, 6.815, 6.419], [3.628, 3.622, 5.693], [8.135, 2.38, 7.01], [2.682, 6.768, 12.036], [0.884, 2.815, 6.277], [3.536, 6.479, 7.555], [10.134, 1.606, 8.989], [1.424, 10.497, 6.356], [8.848, 4.271, 8.523], [2.868, 0.084, 5.62], [5.616, 8.594, 6.114], [9.304, 3.462, 10.877], [0.703, 9.109, 6.038], [5.913, 7.107, 11.927], [2.901, 3.798, 11.808], [5.058, 10.398, 9.958], [10.112, 3.799, 6.189], [4.075, 2.786, 9.725], [3.507, 6.5, 9.157], [1.507, 2.741, 7.793], [5.047, 6.261, 9.608], [9.421, 8.905, 12.453], [4.72, 10.445, 11.552], [3.014, 7.966, 9.723], [8.279, 6.294, 18.283], [4.191, 8.796, 17.812], [10.108, 0.726, 22.312], [8.36, 10.11, 22.025], [10.129, 0.969, 20.196], [6.608, 9.788, 23.836], [8.359, 7.386, 21.832], [8.356, 2.137, 21.825], [10.091, 5.065, 18.433], [1.249, 1.059, 18.131], [6.822, 8.495, 16.676], [4.857, 8.641, 23.414], [1.381, 6.173, 18.312], [4.433, 1.061, 17.953], [1.357, 8.642, 23.417], [1.357, 4.864, 22.027], [6.562, 6.252, 20.214], [4.857, 10.111, 22.022], [8.357, 3.388, 23.411], [4.835, 9.515, 15.117], [8.358, 4.862, 22.025], [9.889, 7.288, 14.54], [8.29, 7.756, 19.723], [3.109, 2.095, 23.781], [3.112, 7.346, 23.79], [4.93, 3.758, 18.089], [6.608, 5.975, 22.316], [3.065, 0.999, 20.182], [8.011, 10.19, 16.621], [10.318, 2.8, 15.496], [4.855, 4.863, 22.026], [6.604, 7.347, 23.784], [6.607, 2.096, 23.779], [4.926, 6.346, 18.129], [5.121, 6.848, 14.983], [4.854, 7.388, 21.83], [3.148, 6.256, 20.134], [4.855, 2.137, 21.825], [10.104, 2.094, 23.784], [1.357, 10.112, 22.024], [3.107, 0.726, 22.31], [1.354, 7.39, 21.835], [1.359, 3.652, 17.893], [8.305, 2.222, 19.654], [8.359, 8.64, 23.416], [3.146, 5.011, 18.396], [3.106, 9.788, 23.837], [1.354, 2.139, 21.827], [4.856, 3.388, 23.411], [10.109, 9.787, 23.84], [10.105, 7.345, 23.793], [1.372, 7.585, 19.764], [10.107, 5.978, 22.319], [1.332, 2.439, 19.747], [1.356, 3.39, 23.413], [6.609, 0.724, 22.309], [3.106, 5.978, 22.318], [5.676, 8.338, 13.398], [10.099, 8.847, 20.178], [3.079, 3.5, 19.812], [8.903, 0.938, 17.995], [6.594, 4.958, 18.612], [4.884, 7.695, 19.712], [4.92, 2.28, 19.62], [6.607, 4.536, 23.839], [6.615, 3.496, 19.988], [10.106, 6.303, 20.146], [6.963, 1.268, 15.996], [1.265, 9.093, 18.297], [10.107, 4.535, 23.841], [2.981, 10.228, 18.611], [3.105, 4.536, 23.841], [10.221, 10.09, 18.816], [9.882, 5.314, 16.478], [7.516, 8.124, 14.073], [3.131, 8.813, 20.064], [8.088, 3.274, 15.861], [10.456, 5.076, 14.275], [5.083, 8.208, 16.342], [6.573, 8.727, 19.647], [4.937, 4.959, 15.72], [8.394, 4.803, 14.386], [6.68, 5.05, 16.497], [10.116, 3.5, 19.834], [1.169, 2.299, 16.574], [2.581, 1.825, 15.705], [5.951, 10.158, 12.543], [8.273, 3.649, 18.091], [6.618, 1.058, 20.091], [3.271, 5.045, 16.332], [4.741, 1.389, 15.75], [8.976, 8.933, 18.005], [8.171, 6.587, 15.925], [5.201, 3.403, 14.954]]}, "structure_after_r2SCAN": {"cell_angstrom": [10.5, 10.5, 29.0], "elements": "O Si O O O O Si O O O Si O O Si O O Si Si Si O O Si O O O Si Si O Si O O O Si O O Si Si O O Si O Si O Si O O O O Si Si O O Si O O Si O O Si O O O O O O O Si O O O Si O O O Hf O O O O O Hf O O Hf O O Hf O O O Hf O O O Hf O O O Hf O Hf O O O O O O O O O O O Hf O O Hf Hf Hf O O Hf O O Hf Hf Hf Hf Hf Hf Hf O O O Hf Hf Hf O O O O O O Hf O Ti O O O Sm Sm Ti O Ti O O O Ti O O O O O Sm O Sm O", "tags": "0100100010110011011101001011001101001001100010000001001000010111011011111122122211121122122121122121112221121222221121222221212221111111211112121111111111111111111111", "positions_angstrom": [[7.891, 5.193, 6.298], [9.303, 1.875, 10.344], [6.822, 0.282, 8.028], [1.609, 0.13, 7.978], [1.86, 1.698, 10.259], [0.536, 1.276, 5.856], [8.693, 3.921, 6.962], [8.406, 7.182, 7.999], [3.749, 9.088, 11.965], [0.491, 7.145, 7.891], [8.83, 4.834, 10.034], [7.793, 1.679, 9.835], [2.058, 3.404, 5.348], [9.74, 7.282, 8.938], [9.894, 6.074, 10.002], [6.717, 8.405, 9.817], [4.563, 2.6, 8.236], [2.575, 8.177, 11.255], [2.155, 5.221, 11.437], [7.452, 5.648, 10.38], [5.439, 8.671, 7.731], [10.161, 9.473, 11.137], [3.94, 5.146, 5.209], [1.858, 6.798, 5.618], [2.519, 5.39, 9.833], [4.308, 0.776, 5.908], [6.328, 6.867, 10.362], [1.233, 9.081, 11.376], [6.03, 9.64, 8.881], [7.02, 7.79, 5.825], [9.11, 9.713, 15.007], [3.866, 1.276, 11.9], [7.302, 1.797, 8.294], [9.75, 8.719, 9.742], [4.41, 7.724, 5.463], [0.564, 7.515, 6.295], [9.004, 8.52, 13.886], [9.622, 7.086, 5.667], [4.414, 2.258, 5.159], [3.15, 2.418, 10.974], [9.821, 0.594, 11.234], [1.221, 1.483, 8.78], [6.127, 2.892, 8.334], [3.434, 6.524, 5.945], [0.745, 5.022, 12.102], [3.928, 3.719, 7.282], [5.436, 10.142, 5.55], [4.317, 1.161, 7.499], [8.194, 6.815, 6.419], [3.628, 3.622, 5.693], [8.135, 2.38, 7.01], [2.658, 6.731, 12.016], [0.884, 2.815, 6.277], [3.536, 6.479, 7.555], [10.132, 1.614, 8.981], [1.424, 10.497, 6.356], [8.848, 4.271, 8.523], [2.868, 0.084, 5.62], [5.616, 8.594, 6.114], [9.274, 3.455, 10.878], [0.703, 9.109, 6.038], [5.826, 7.064, 11.875], [2.942, 3.787, 11.806], [5.06, 10.387, 9.972], [10.112, 3.799, 6.189], [4.085, 2.745, 9.732], [3.528, 6.482, 9.144], [1.507, 2.741, 7.793], [5.076, 6.248, 9.541], [9.323, 8.893, 12.367], [4.69, 10.414, 11.559], [2.998, 7.933, 9.711], [8.005, 6.187, 18.116], [3.975, 8.784, 17.693], [9.827, 0.664, 22.13], [8.079, 10.048, 21.843], [9.846, 0.892, 20.012], [6.327, 9.726, 23.654], [8.078, 7.324, 21.651], [8.074, 2.075, 21.643], [9.799, 4.967, 18.264], [0.97, 0.961, 17.961], [6.532, 8.392, 16.538], [4.576, 8.578, 23.232], [1.096, 6.092, 18.133], [4.114, 1.031, 17.774], [1.076, 8.58, 23.235], [1.075, 4.802, 21.845], [6.254, 6.177, 20.021], [4.576, 10.049, 21.84], [8.076, 3.326, 23.229], [4.452, 9.202, 14.988], [8.077, 4.799, 21.843], [9.736, 7.171, 14.358], [8.019, 7.663, 19.548], [2.827, 2.033, 23.599], [2.831, 7.284, 23.608], [4.635, 3.736, 17.965], [6.326, 5.913, 22.134], [2.785, 0.937, 20.011], [7.79, 10.026, 16.453], [10.044, 2.648, 15.316], [4.574, 4.801, 21.844], [6.323, 7.285, 23.602], [6.325, 2.034, 23.597], [4.688, 6.354, 17.837], [5.066, 6.644, 14.848], [4.572, 7.326, 21.648], [2.907, 6.186, 19.912], [4.574, 2.075, 21.643], [9.823, 2.032, 23.602], [1.076, 10.05, 21.842], [2.826, 0.664, 22.128], [1.073, 7.328, 21.653], [1.097, 3.558, 17.699], [8.017, 2.121, 19.481], [8.078, 8.578, 23.234], [2.84, 4.917, 18.197], [2.825, 9.726, 23.655], [1.073, 2.077, 21.645], [4.575, 3.326, 23.229], [9.828, 9.724, 23.658], [9.824, 7.282, 23.611], [1.104, 7.5, 19.583], [9.826, 5.916, 22.137], [1.052, 2.36, 19.571], [1.074, 3.328, 23.231], [6.328, 0.662, 22.127], [2.825, 5.916, 22.136], [5.52, 8.248, 13.376], [9.829, 8.774, 20.026], [2.777, 3.437, 19.636], [8.611, 0.816, 17.812], [6.336, 4.86, 18.447], [4.617, 7.638, 19.535], [4.627, 2.218, 19.447], [6.325, 4.474, 23.657], [6.338, 3.416, 19.827], [9.83, 6.232, 19.963], [6.676, 0.999, 15.775], [1.0, 9.001, 18.135], [9.825, 4.473, 23.659], [2.704, 10.158, 18.464], [2.824, 4.474, 23.659], [9.951, 9.994, 18.658], [9.632, 5.18, 16.317], [7.394, 8.15, 13.982], [2.85, 8.744, 19.91], [7.758, 3.068, 15.638], [10.291, 4.891, 14.119], [4.823, 7.954, 16.309], [6.313, 8.653, 19.494], [4.71, 4.791, 15.548], [8.154, 4.677, 14.154], [6.421, 4.851, 16.353], [9.851, 3.418, 19.659], [0.884, 2.179, 16.406], [2.262, 1.756, 15.469], [5.858, 10.132, 12.615], [7.997, 3.535, 17.941], [6.328, 0.982, 19.898], [3.027, 4.937, 16.127], [4.434, 1.118, 15.479], [8.72, 8.794, 17.853], [7.881, 6.452, 15.695], [5.02, 3.222, 14.807]]}, "notes_on_the_results": {"known_limit": "Where our DFT code holds a lanthanide's 4f shell in the core, it uses pslibrary's PAW files with an added f projector. That projector was set by agreement with VASP, so a repeat in VASP isn't wholly independent. "}, "run_times": ["melt and quench of 2 cells with the learned potential PET-MAD, 64 runs (166 atoms): 2,433 to 7,972 s each on 4 vCPUs (AMD EPYC, Intel Xeon).", "r²SCAN relaxation in our DFT code, 128 runs (166 atoms): 126 to 1,040 s each on 16 vCPUs (AMD EPYC, Intel Xeon).", "HSE06 single point in our DFT code, 4 runs (166 atoms): 474 to 921 s each on 16 vCPUs (AMD EPYC)."]}